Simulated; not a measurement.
{"formula": "WMnRu2", "space_group": "Fm-3m", "property": "relaxed structure and formation energy", "method": {"name": "r²SCAN", "program": "dft", "known_error": "On magnetic metals in our tests, it missed measured formation enthalpies by 0.08 eV per atom and volumes by 2% on average. Its competing phases and elements may have used any of our builds. Put on one zero, their energies agreed within 0.13 meV per atom in nine of ten, but about one magnetic run in fifty ended in another state."}, "notes": ["A learned potential took the relaxation's first steps, and DFT finished it. No distortion of lower symmetry was looked for, except any that an order of spins or orbitals brings, so the crystal may be unstable against one.", "The values with spin–orbit coupling rest on a further run, with no atom moved and the spins started along c. All the others leave it out.", "The hull is built from a list of measured and predicted phases of these elements, in the same method. Most of those were relaxed by a learned potential and then loosely by DFT, which in a few left the potential's cell as it was.", "In our tests the cohesive energies of 22 transition metals missed by 0.4 eV per atom on average, and a compound carries its elements' errors in proportion.", "The states at the Fermi level are averaged over about 0.1 eV.", "The formation energy is relative to bcc W, antiferromagnetic δ-Mn (lower in r²SCAN than its usual form) and hcp Ru.", "Our list of phases has no other structure of this formula, so none was compared.", "r²SCAN can give a metal moments that are too large, or that the real one lacks, and can choose the wrong order."], "structure": {"cell": {"a": 6.122}, "sites": [["W", "4a", 0, 0, 0], ["Mn", "4b", 0.5, 0.5, 0.5], ["Ru", "8c", 0.25, 0.25, 0.25]], "relaxed_in": "r²SCAN", "before_relaxation": {"source": "a calculated one from the Alexandria database", "space_group": "Fm-3m", "cell": {"a": 6.152}, "sites": [["W", "4a", 0, 0, 0], ["Mn", "4b", 0.5, 0.5, 0.5], ["Ru", "8c", 0.25, 0.25, 0.25]]}}, "values": {"formation_energy_eV_per_atom": -0.133, "energy_above_hull_meV_per_atom": 0, "cohesive_energy_eV_per_atom": 6.08, "band_gap_eV": 0.0, "states_at_fermi_level_per_eV_per_atom": 0.24, "unenhanced_sommerfeld_coefficient_mJ_per_K2_per_mol_of_atoms": 0.56, "density_g_per_cm3": 12.77, "volume_Å3_per_atom": 14.34, "magnetic_order": "ferromagnetic", "kind_of_order_is_decided_in_this_method": true, "net_moment_μB_per_formula_unit": 4.76, "formation_energy_with_spin_orbit_eV_per_atom": -0.128, "band_gap_with_spin_orbit_eV": 0.0, "states_at_fermi_level_with_spin_orbit_per_eV_per_atom": 0.24, "dimensions_of_bonding": 3, "is_polar": false, "nearest_neighbours_Å": {"Mn–Ru": 2.65, "W–Ru": 2.65}, "neighbours": {"W": "8 Ru at 2.65 Å and 6 Mn at 3.06 Å", "Mn": "8 Ru at 2.65 Å and 6 W at 3.06 Å", "Ru": "4 Mn at 2.65 Å, 4 W at 2.65 Å and 6 Ru at 3.06 Å"}, "lowest_mixture_of_other_formulas": [{"formula": "WRu3", "space_group": "P6_3/mmc", "share_of_atoms": 0.556, "formation_energy_eV_per_atom": -0.051, "structure_is_from": "the Materials Project"}, {"formula": "Mn3Ru", "space_group": "P4/mmm", "share_of_atoms": 0.333, "formation_energy_eV_per_atom": -0.151, "structure_is_from": "our own calculations"}, {"formula": "W", "share_of_atoms": 0.111}], "energy_above_that_mixture_meV_per_atom": -54}, "notes_on_the_results": {"notes": ["The relaxed crystal is itself among the listed phases, one from our own calculations.", "Its electrons could fill whole bands, but these overlap the next by at least 1.88 eV."]}, "run_times": {"relaxation_and_ground_state": ["The learned potential PET-OMat, first guess at the structure, which DFT may not use (4 atoms): 8 s on 4 vCPUs (AMD EPYC).", "r²SCAN single point, 6 runs (spin-polarised): from 6 s (4 atoms, 6×6×6 k-mesh) to 20 s (8 atoms, 512 k-points, light settings) on 4 vCPUs (Intel Xeon), summing to 65 s.", "r²SCAN single point, 4 runs (spin-polarised): from 14 s (8 atoms, 864 k-points) to 65 s (16 atoms, 1,024 k-points) on 16 vCPUs (Intel Xeon), summing to 1.8 min.", "r²SCAN relaxation (4 atoms, 9×9×9 k-mesh, spin-polarised, 4 steps): 10 s on 4 vCPUs (Intel Xeon).", "r²SCAN relaxation, 4 runs (spin-polarised): from 10 s (4 atoms, 15×15×15 k-mesh, 4 steps) to 13 s (8 atoms, 392 k-points, 5 steps) on 16 vCPUs, summing to 44 s.", "r²SCAN single point with band energies (4 atoms, 16×16×16 k-mesh, bands at 132 k-points, spin-polarised): 24 s on 4 vCPUs (Intel Xeon).", "r²SCAN single point with density of states (4 atoms, 13×13×13 k-mesh, spin-polarised): 16 s on 4 vCPUs (Intel Xeon).", "r²SCAN+SOC single point with density of states (4 atoms, 13×13×13 k-mesh): 26 s on 16 vCPUs (Intel Xeon).", "Together these used 56 vCPU-minutes."]}}